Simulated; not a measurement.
{"formula": "SrMgPdZn", "space_group": "R3m", "property": "Bader charges", "method": {"name": "r²SCAN, with Bader's analysis of the density", "program": "our DFT code", "known_error": "In our tests on over 100 crystals, our DFT code's and VASP's mean charges of an element differed by 0.01 e in the median, and by about 0.3 e at most, in perchlorates, where our DFT code's match a calculation with all the electrons."}, "notes": ["A Bader charge is not an oxidation state: in a salt it's usually smaller, and in an alloy it also counts how the atoms share the space.", "Our own script averages the atoms' charges, and gives any maximum of the density on a bond between two like atoms of a non-metal or metalloid to those atoms.", "Electrons between the atoms, as in an electride, count as an atom's unless the density has a maximum there."], "structure": {"cell": {"a": 4.572, "c": 16.233}, "sites": [["Sr", "3a", 0, 0, 0], ["Mg", "3a", 0, 0, 0.4897], ["Pd", "3a", 0, 0, 0.8117], ["Zn", "3a", 0, 0, 0.1941]], "relaxed_in": "r²SCAN", "starting_structure": "a calculated one from the Alexandria database"}, "values": {"mean_charges_e": {"Sr": 1.35, "Mg": 1.41, "Pd": -1.95, "Zn": -0.8}, "mean_basin_volumes_Å3": {"Sr": 22.7, "Mg": 8.8, "Pd": 37.5, "Zn": 28.9}}, "ground_state": {"method": "r²SCAN", "program": "our DFT code", "energy_above_hull_meV_per_atom": 27, "magnetic_order": "none"}, "run_times": {"this_property": ["Our DFT code, r²SCAN single point with Bader charges (4 atoms, 2,560 k-points): 39 s on 4 vCPUs (AMD EPYC)."]}}